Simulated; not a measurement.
{"what": "The passage of one Ga atom through monolayer 1H-NbS₂ with no defect.", "series": ["Metals through monolayer 1H-NbS₂ with no defect (the metal changes)", "Ga through openings in monolayer 1H-NbS₂ (the opening changes)", "Ga through sheets with no defect (the sheet changes)"], "method": "Plane-wave PAW DFT in our DFT code, with a smooth cutoff about 360 eV, Gaussian smearing of 0.1 eV, a dipole correction and a search for lower electronic states at each minimum and top. Structures, and every value that names no other method, are from rev-vdW-DF2 on a shifted 2×2 k-mesh, at its own lattice constant. The values of r²SCAN+rVV10, RPBE are single points at those structures, and not their own minima or saddles. RPBE has no dispersion. In our tests r²SCAN+rVV10 made cells of this sheet magnetic with no guest, which is probably false and makes that method's values noisy. Each value under energies includes the change that rev-vdW-DF2 gave on a shifted 4×4 k-mesh. The periodic cell is neutral, with one guest, and the sheet free-standing, with no substrate, metal film or field. Energies are static, with no zero-point or thermal terms, and with collinear spin and no spin–orbit coupling.", "search": "The learned potential PET-MAD-S 1.6 proposed the structures: it dropped the atom on up to ten spots of each face (or of one, where they're alike) and put it at 16 random places in the sheet, all within 2.5 Å of the cell's middle, and relaxed 14 ways through, of which 1 had its minima relaxed in DFT. The minima and tops given here were then relaxed in rev-vdW-DF2, with every atom free and the cell fixed, the tops by a climbing elastic band. The atom was also dropped on any of the usual sites that those lacked in rev-vdW-DF2 itself. The path is the lowest over all those hops, which may be joined through copies by symmetry. Hops that looked far lower than the highest weren't climbed. No path was tried on which the atom stays behind in place of one of the sheet's, so a lower route may exist. The landings and the path were chosen on the coarser k-mesh. In choosing the deepest minimum, one more within 0.15 eV of the lowest was also compared on the finer one.", "lab_check": "The barriers are unchecked, as we found no measured one for a metal's passage through a known opening. Against related measurements, mostly on supported sheets or bulk crystals, r²SCAN+rVV10 missed two of our marks. Taking a top under the free atom's energy plus 0.3 eV as passable, it gave 4 of 5 reported outcomes (3 of them inferred with DFT's help), but not the only one that was blocked, Au at bilayer silica. For K on graphene it gave a binding 46% (0.46 eV) stronger, and a height just over 7% lower, than those on graphite, against marks of 25% and 7%. It met our marks on 6 bond lengths in graphene's holes (1.2% off on average; 4 are EXAFS fits of N-doped carbon powders) and on adatoms' sites and magnetism (5 of 6 right, but not Co's site).", "known_errors": "The search can miss a lower path or minimum. A second one, with other random starts and twice the effort, moved 5 of 58 random cases' barriers by over 0.1 eV: one down by 0.4 eV (53%), and four up by 8 to 14%. Another learned potential led DFT to a barrier over 0.1 eV lower in 2 of 27 (by 4 to 5%), and to such a deeper minimum in 1 of 28 (by 7% of its binding). Cells about twice as large moved 10 barriers by 0.05 eV on average (1.5% of their mean, but 45% of the smallest), and their binding energies by up to 7%, though the cases that depend most on the k-mesh weren't among them. In 4 cases VASP, on the same structures, differed by up to 0.02 eV in the barrier (at most 8%) and up to 0.13 eV in the binding energy (29% of that one).", "definitions": "A minimum counts if the guest has pulled none of the sheet's atoms from its place, or else only where no other was found. A landing is the lowest such one that an atom dropped from that side relaxed into, which can lie within the sheet, or at which the proposed paths stopped at over 2.1 Å from the middle on that side, if the way from there has the same top. A barrier is the path's top over that landing, so it leaves out the energy to get away again afterwards. The binding energy is the free atom's and the empty sheet's, less that of the deepest minimum that counts, which needn't lie on the path. A height is over the sheet's middle plane, as that lies about the atom. The solid metal is α-Ga.", "empty_sheet": {"cell": "Nb16S32", "unstrained_lattice_constant_A": 3.332, "faces_are_alike": true, "widest_straight_channel_radius_to_the_nuclei_A": 1.91, "cell_moment_muB": {"rev-vdW-DF2": 0.0, "r²SCAN+rVV10": 0.0, "RPBE": 0.03}, "work_function_of_the_upper_face_eV": 6.26}, "free_atom_moment_muB": {"rev-vdW-DF2": 1.0, "r²SCAN+rVV10": 1.0, "RPBE": 1.0}, "energies": {"barrier_from_above_eV": {"rev-vdW-DF2": 4.16, "r²SCAN+rVV10": 4.32, "RPBE": 4.16}, "binding_energy_eV": {"rev-vdW-DF2": 3.43, "r²SCAN+rVV10": 3.22, "RPBE": 2.85}, "top_over_the_free_atom_eV": {"rev-vdW-DF2": 0.73, "r²SCAN+rVV10": 1.1, "RPBE": 1.31}, "deepest_minimum_over_the_solid_metal_eV": {"rev-vdW-DF2": -0.76}, "top_over_the_solid_metal_eV": {"rev-vdW-DF2": 3.4}}, "agreement": {"barrier_from_above": "The 3 functionals span 0.16 eV (4% of rev-vdW-DF2's value), and agree on the sign.", "binding_energy": "The 3 functionals span 0.58 eV (17% of rev-vdW-DF2's value), and agree on the sign.", "top_over_the_free_atom": "The 3 functionals span 0.58 eV (79% of rev-vdW-DF2's value), and agree on the sign."}, "rates": {"about": "log₁₀ of the passages a second of an atom at the upper landing, by Arrhenius's law with an assumed, and not calculated, attempt frequency of 10¹³ per second. It leaves out getting away on the far side, and the atom's leaving by easier ways.", "at_100_C": {"rev-vdW-DF2": -43.2, "r²SCAN+rVV10": -45.3, "RPBE": -43.2, "spread_in_decades": 2.2}, "at_400_C": {"rev-vdW-DF2": -18.1, "r²SCAN+rVV10": -19.3, "RPBE": -18.1, "spread_in_decades": 1.2}}, "landing_from_above": {"height_A": 3.45, "nearest_neighbours_A": {"S": [2.69, 2.69, 2.7], "Nb": [3.47]}, "guest_hirshfeld_moment_muB": 0.0, "guest_bader_charge_e": 0.64, "largest_move_of_a_sheet_atom_A": 0.07, "cell_moment_muB": {"rev-vdW-DF2": 0.0, "r²SCAN+rVV10": 0.48, "RPBE": 0.23}, "work_function_of_the_upper_face_eV": 5.75}, "top_of_the_path": {"height_A": -0.73, "nearest_neighbours_A": {"S": [2.19, 2.39, 2.43], "Nb": [2.58, 2.77, 3.03]}, "guest_hirshfeld_moment_muB": 0.0, "guest_bader_charge_e": 0.73, "sheet_bonds_opened": ["Nb–S from 2.49 to 3.80 Å", "Nb–S from 2.49 to 4.38 Å", "Nb–S from 2.48 to 4.45 Å"], "sheet_bonds_made": ["Nb–S from 4.14 to 2.38 Å"], "largest_move_of_a_sheet_atom_A": 1.72, "cell_moment_muB": {"rev-vdW-DF2": 0.0, "r²SCAN+rVV10": 0.95, "RPBE": 0.0}, "work_function_of_the_upper_face_eV": 5.94, "energy_of_bending_the_sheet_alone_eV": 4.86}, "path": {"about": "From above to below, in rev-vdW-DF2, without the finer mesh. Energies count from the landing from above, and the images' include the smearing's entropy.", "steps": [{"minimum_eV": 0.0, "height_A": 3.45, "nearest_neighbours_A": {"S": [2.69, 2.69, 2.7], "Nb": [3.47]}}, {"hop": "climbed", "top_eV": 4.22, "images_height_A": [3.45, 3.45, 3.49, 2.81, 1.75, 1.24, 0.18, -0.73, -1.87], "images_eV": [0.0, 0.15, 0.06, 1.52, 2.23, 2.81, 3.65, 4.22, 3.3], "images_cell_moment_muB": [0, 0, 0, 0, 0, 0, 0, 0, 0], "its_dips_relaxed": [{"minimum_eV": 0.02, "height_A": 3.45, "nearest_neighbours_A": {"S": [2.68, 2.7, 2.7], "Nb": [3.47]}}]}, {"minimum_eV": 3.29, "height_A": -1.87, "nearest_neighbours_A": {"S": [2.17, 2.29, 2.3], "Nb": [2.77]}}, {"hop": "climbed", "top_eV": 3.31, "images_height_A": [-1.87, -2.11, -2.65, -3.15, -3.42, -3.54, -3.45, -3.55, -3.45], "images_eV": [3.3, 3.32, 2.81, 1.16, 0.08, 0.17, 0.15, 0.18, 0.0], "images_cell_moment_muB": [0, 0, 0, 0, 0, 0, 0, 0, 0], "its_dips_relaxed": [{"minimum_eV": 0.0, "height_A": -3.45, "nearest_neighbours_A": {"S": [2.69, 2.69, 2.7], "Nb": [3.47]}}]}, {"minimum_eV": 0.0, "height_A": -3.45, "nearest_neighbours_A": {"S": [2.69, 2.69, 2.7], "Nb": [3.47]}}]}, "structures": {"about": "Cartesian positions in Å, from rev-vdW-DF2, of the guest and of 24 of the sheet's atoms about its way.", "cell": [[13.329, 0.0, 0.0], [-6.664, 11.543, 0.0], [0.0, 0.0, 17.0]], "empty": ["Nb 0.02 1.92 0.00", "S 1.66 0.96 1.58", "S 1.66 0.96 -1.58", "Nb -1.67 4.81 0.00", "S -0.01 3.85 1.56", "S -0.01 3.85 -1.56", "Nb 1.66 -0.95 0.00", "S 3.32 -1.92 1.56", "S 3.32 -1.92 -1.56", "Nb 3.31 1.93 0.00", "Nb 1.68 4.79 0.00", "S -5.00 0.96 1.58", "S -5.00 0.96 -1.58", "S -3.34 -1.92 1.56", "S -3.34 -1.92 -1.56", "Nb -3.35 1.93 0.00", "S -1.67 0.96 1.55", "S -1.67 0.96 -1.55", "S -3.33 3.85 1.58", "S -3.33 3.85 -1.58", "Nb -0.02 -3.84 0.00", "Nb -1.66 -0.98 0.00", "S 0.00 -1.92 1.57", "S 0.00 -1.92 -1.57"], "landing_from_above": ["Ga 1.66 -0.96 3.44", "Nb -0.04 1.92 0.00", "S 1.66 0.97 1.56", "S 1.66 0.98 -1.55", "Nb -1.64 4.79 0.00", "S 0.01 3.84 1.57", "S 0.01 3.84 -1.57", "Nb 1.67 -0.96 -0.03", "S 3.33 -1.92 1.56", "S 3.34 -1.93 -1.56", "Nb 3.37 1.92 0.00", "Nb 1.66 4.84 0.00", "S -5.00 0.97 1.55", "S -5.00 0.97 -1.54", "S -3.33 -1.93 1.57", "S -3.33 -1.93 -1.57", "Nb -3.29 1.90 0.01", "S -1.66 0.96 1.60", "S -1.67 0.96 -1.59", "S -3.34 3.85 1.55", "S -3.34 3.85 -1.55", "Nb 0.02 -3.88 0.00", "Nb -1.69 -0.93 0.00", "S -0.01 -1.92 1.56", "S -0.01 -1.93 -1.55"], "top_of_the_path": ["Ga -0.38 1.00 -1.10", "Nb 0.97 3.17 -0.70", "S 1.46 1.18 1.27", "S 1.91 0.99 -1.77", "Nb -1.73 4.82 -0.25", "S 0.04 4.00 1.31", "S -0.49 3.85 -2.28", "Nb 1.68 -0.98 -0.07", "S 3.25 -1.91 1.57", "S 3.34 -1.94 -1.59", "Nb 3.52 1.78 0.21", "Nb 2.16 5.08 1.08", "S -4.89 0.93 1.50", "S -5.20 0.82 -1.67", "S -3.32 -1.85 1.60", "S -3.54 -2.20 -1.59", "Nb -3.46 1.85 -0.31", "S -1.63 0.96 0.99", "S -2.24 0.57 -2.16", "S -3.24 3.73 1.35", "S -3.46 3.84 -1.75", "Nb -0.02 -3.89 0.04", "Nb -1.83 -1.18 -0.21", "S -0.04 -1.85 1.45", "S 0.03 -2.00 -1.64"]}, "run_times": ["relaxation with rev-vdW-DF2 in our DFT code (3 atoms): 11 s on 8 vCPUs (AMD EPYC).", "starting structures, relaxed by the learned potential PET-MAD-S 1.6 (48 atoms): 43 s on 4 vCPUs (AMD EPYC).", "rev-vdW-DF2 relaxations in our DFT code, with searches for lower electronic states, 10 runs (48 to 49 atoms): 61 to 308 s each on 16 vCPUs (AMD EPYC, Intel Xeon).", "a search for resting places and paths, by the learned potential PET-MAD-S 1.6 (49 atoms): 699 s on 8 vCPUs (AMD EPYC).", "rev-vdW-DF2 climbing elastic band in our DFT code, with a search for lower electronic states at its top, 2 runs (49 atoms): 455 to 1,221 s each on 16 vCPUs (Intel Xeon).", "single points in our DFT code, with searches for lower electronic states, by rev-vdW-DF2, r²SCAN+rVV10, RPBE, 5 runs (1 to 49 atoms): 165 to 2,404 s each on 16 vCPUs (AMD EPYC, AMD EPYC 9755, Intel Xeon).", "single points in our DFT code, with searches for lower electronic states, by rev-vdW-DF2 (48 atoms): 118 s on 16 vCPUs (AMD EPYC).", "rev-vdW-DF2 relaxation of the solid metal in our DFT code (4 atoms): 24 s on 8 vCPUs (Intel Xeon)."]}